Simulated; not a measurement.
{"formula": "AgPdPtF6", "space_group": "P4_2nm", "property": "band gap and magnetic moments under pressure", "method": {"name": "r²SCAN, from cells of slightly less and more volume with the shape and atoms relaxed, at 0 K", "program": "dft", "known_error": "In our tests of r²SCAN on nine mostly stiff crystals without moments, the gap's dE/d ln V was on average 1.0 eV from the measured one and its dE/dP 7 meV per GPa, though a soft crystal's error per GPa can be many times that, and those tests say nothing of a magnet's slopes."}, "notes": ["The slopes leave out spin–orbit coupling, which can change them.", "The remaining notes are on the crystal's structure and ground state.", "r²SCAN can choose the wrong magnetic order, or give one to a crystal that really has none."], "caution": "Some of these results are doubtful; see the notes after them.", "structure": {"cell": {"a": 5.021, "c": 10.644}, "sites": [["Ag", "2a", 0, 0, 0], ["Pd", "2a", 0, 0, 0.3272], ["Pt", "2a", 0, 0, 0.6682], ["F", "4c", 0.1746, 0.1746, 0.5231], ["F", "4c", 0.1875, 0.1875, 0.8102], ["F", "4c", 0.2224, 0.2224, 0.1702]], "relaxed_in": "r²SCAN", "starting_structure": "a calculated one from the Alexandria database"}, "values": {"gap_slope_with_pressure_meV_per_GPa": -7.3, "gap_slope_with_log_volume_eV": 0.34, "least_direct_gap_slope_with_log_volume_eV": 0.29, "log_moment_slope_with_log_volume": -4.43, "hydrostatic_bulk_modulus_GPa": 47.1}, "ground_state": {"method": "r²SCAN", "program": "dft", "energy_above_hull_meV_per_atom": 111, "band_gap_eV": 0.14, "band_gap_with_spin_orbit_eV": 0.16, "magnetic_order": "ferromagnetic"}, "notes_on_the_results": {"notes": ["With 1% less and more volume (steps of 0.01 in ln V), and the shape and atoms relaxed, in the same magnetic order, the pressure changes by +0.47 and −0.48 GPa, which is a bulk modulus of 47.1 GPa. Each 1% of volume changes a by 0.57% and c by −0.13%.", "The r²SCAN gap changes by −2 meV when squeezed and by +5 meV when stretched, so dE/d ln V is 0.34 eV and dE/dP is −7.3 meV per GPa. The two sides differ, so that slope is rough.", "The least direct gap changes by −1 meV when squeezed and by +5 meV when stretched, so its dE/d ln V is 0.29 eV and its dE/dP is −6.2 meV per GPa. The two sides differ, so that slope is rough.", "The integral of the spin density's size, which is 0.15 μB per atom, changes by +5.44% when squeezed and by −3.42% when stretched, so d ln m/d ln V is −4.43. The net moment doesn't change.", "Its elastic constants didn't settle whether the structure is mechanically stable, and these results are for it with its symmetry kept.", "A slope of under 1 eV in the volume is within the method's error, so even its sign is unsure.", "The remaining notes are on the crystal's structure and ground state.", "Without a U, the gap in r²SCAN of a compound with moments on an open d shell can be several times too narrow."]}, "run_times": {"this_property": ["r²SCAN relaxation in a fixed cell, 7 runs (18 atoms, 144 k-points, spin-polarised): from 11 s (1 step) to 58 s (5 steps) on 16 vCPUs, summing to 4.5 min.", "r²SCAN single point with band energies, 3 runs (18 atoms, 144 k-points, spin-polarised): from 26 s to 62 s (both of those: bands at 72 k-points) on 16 vCPUs, summing to 2.4 min.", "Together these used 1.8 vCPU-hours."]}}